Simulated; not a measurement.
{"formula": "Na2ZnSn2S6", "space_group": "Fdd2", "property": "relaxed structure and ground state", "method": {"name": "SCAN", "program": "VASP 6.6.1", "in_general": "The crystal is relaxed with density functional theory in VASP, a plane-wave PAW code, using SCAN, a meta-GGA functional, with spin. DFT starts from a learned potential's guess (PET-MAD or PET-OMat) where that lies near the starting structure, and from the starting structure too where the guess goes far. A few collinear magnetic orders are tried wherever a moment survives, and the relaxation keeps the starting symmetry unless such an order lowers it. All this is at 0 K, for perfectly ordered crystals, without zero-point energy, spin–orbit coupling, a Hubbard U or long-range dispersion forces. VASP gives the energies, forces and stresses, and our own optimiser moves the atoms and the cell, with the stress corrected for the finite cutoff."}, "values": {"volume_Å3_per_atom": 25.63, "density_g_per_cm3": 3.19, "formation_energy_eV_per_atom": -0.828, "band_gap_eV": 2.16, "least_direct_gap_eV": 2.16, "magnetic_order": "none"}, "structure": {"cell": {"a": 13.049, "b": 23.655, "c": 7.307}, "sites": [["Na", "16b", 0.0783, 0.2007, 0], ["Zn", "8a", 0, 0, 0.2412], ["Sn", "16b", 0.1222, 0.1115, 0.5148], ["S", "16b", 0.0395, 0.4218, 0.559], ["S", "16b", 0.0557, 0.364, 0.0745], ["S", "16b", 0.1049, 0.2662, 0.6737]], "relaxed_in": "SCAN", "starting_structure": "a measured one from the Crystallography Open Database", "before_relaxation": {"space_group": "Fdd2", "cell": {"a": 12.951, "b": 23.58, "c": 7.285}, "sites": [["Na", "16b", 0.0803, 0.2028, 0], ["Zn", "8a", 0, 0, 0.2381], ["Sn", "16b", 0.1234, 0.1115, 0.511], ["S", "16b", 0.0374, 0.4209, 0.5546], ["S", "16b", 0.0545, 0.364, 0.0696], ["S", "16b", 0.1035, 0.266, 0.6728]]}}, "measured": ["Measured at an unlisted temperature: a = 12.951 Å, b = 23.580 Å and c = 7.285 Å (Yohannan and Vidyasagar, Journal of Solid State Chemistry, 2016; COD 1561496). The relaxed volume is 1.4% larger. In the measured cell, the relaxed fractional coordinates put every atom within 0.06 Å of its measured place."], "notes_on_the_results": {"notes": ["Relaxed Na₂ZnSn₂S₆: space group Fdd2, 22 atoms in the primitive cell, 25.63 Å³ per atom, 3.19 g/cm³", "Neighbours: Na has 5 S (4 at 2.82 to 2.92 and 1 at 3.31 Å) [2 more S at 3.88 to 3.91 Å]. Zn has 4 S (2 at 2.34 and 2 at 2.35 Å) [ZnS₄ tetrahedron]. Sn has 4 S (2 at 2.37, 1 at 2.43 and 1 at 2.45 Å) [SnS₄ tetrahedron, angles 101 to 116°]. S1 has 1 Zn at 2.34 Å, 1 Sn at 2.37 Å (Zn–S–Sn 103°) and 2 Na at 2.92 and 3.31 Å. S2 has 2 Sn at 2.43 and 2.45 Å (102° apart) and 1 Na at 2.86 Å. S3 has 1 Zn at 2.35 Å, 1 Sn at 2.37 Å (Zn–S–Sn 102°) and 2 Na at 2.82 and 2.86 Å. The shortest Na–Sn distance is 3.63 Å, Zn–Sn 3.67 Å and Sn–Sn 3.79 Å.", "Formation energy: −0.828 eV per atom, from bcc Na (space group Im-3m), hcp Zn (space group P6_3/mmc), grey Sn (space group Fd-3m) and orthorhombic S₈ (space group Fddd).", "Magnetism: no moments survive from a start with parallel spins.", "Band gap (SCAN): 2.16 eV, direct, at Γ."]}, "run_times": {"this_calculation": ["VASP, SCAN single point, 2 runs (22 atoms): 20 min (48 k-points) and 25 min (12 k-points, spin-polarised, light settings) on 16 vCPUs (AMD EPYC).", "The learned potential PET-OMat, finite-difference Hessian to precondition DFT's relaxation, 2 runs (22 atoms): 10 to 12 s each on 4 vCPUs.", "VASP, SCAN relaxation, 2 runs (22 atoms): 46 min (12 k-points, 3 steps) and 1.7 h (48 k-points, 7 steps) on 16 vCPUs (AMD EPYC).", "VASP, SCAN single point with band energies (22 atoms, 20 k-points, bands at 42 k-points): 47 min on 16 vCPUs (AMD EPYC).", "Together these used 65 vCPU-hours."]}}